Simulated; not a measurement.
{"formula": "TiBrCl", "space_group": "Pmn2_1", "property": "one free layer's structure and bands, and the energy to peel it off the crystal", "method": {"name": "r²SCAN+U+rVV10 (U = 1.4 eV on Ti), with HSE06 for the gap that is marked so", "program": "dft", "known_error": "Layers with moments or a Hubbard U are all but untested against measurement, and in our tests of r²SCAN+rVV10 on others its exfoliation energies lay within the wide scatter of measurements for three crystals and 35% under the one measurement for a fourth, the gaps of 11 monolayers were on average a fifth narrower than tunnelling spectra give on a substrate (which itself narrows them), and the ionisation energies of three dichalcogenides were within 0.15 eV of the usual values on a substrate, so that with the narrow gaps their affinities came out 0.4 to 0.6 eV too large, while wide-gap BN's ionisation energy was 1.5 eV too small. Those tests were all without HSE06."}, "notes": ["The gap is called direct or indirect in the zone of the layer's magnetic cell.", "Here k is in the reciprocal vectors of the layer's cell.", "The layer's gap and levels depend on the Hubbard U, and on the program: in our tests on three such layers, two programs' gaps differed by 0.03 to 0.5 eV.", "The layer's values leave out spin–orbit coupling.", "The free layer keeps the order of spins that it has within the crystal, and no other was tried.", "The shortest contact between the crystal's layers is Br–Br.", "The layer was relaxed with about 14 Å of vacuum between its images, keeping its symmetry, and wasn't tested for distortions or unstable vibrations. Its cell is converged to about 0.3% by its stress, with any steps made between relaxations in fixed cells.", "The space group and the ground state are the bulk crystal's, as are the sizes of the errors in the later notes, though their warnings about the method hold for the layer too.", "The remaining notes are on the crystal's structure and ground state.", "In our tests on five chlorides and bromides, the gap in r²SCAN with a U was up to 1.5 eV too narrow.", "r²SCAN+U+rVV10 can choose the wrong magnetic order, or give one to a crystal that really has none."], "caution": "Some of these results are doubtful; see the notes after them.", "structure": {"free_layer": {"layer_group_in_its_standard_setting": "p-1", "cell": {"a": 7.588, "b": 7.567, "gamma": 119.78}, "columns": ["element", "x", "y", "height_Å", "moment_within_its_sphere_μB"], "atoms": [["Ti", 0.0, 0.5, -0.001, -1.56], ["Ti", 0.5, 0.5, -0.001, 1.56], ["Ti", 0.0, 0.0, 0.0, 1.55], ["Ti", 0.5, 0.0, 0.0, -1.55], ["Br", 0.1685, 0.8338, -1.589, 0.0], ["Br", 0.6685, 0.8338, -1.589, 0.0], ["Br", 0.3316, 0.1663, 1.589, 0.0], ["Br", 0.8316, 0.1663, 1.589, 0.0], ["Cl", 0.1673, 0.3314, -1.34, 0.0], ["Cl", 0.6673, 0.3314, -1.34, 0.0], ["Cl", 0.3325, 0.6684, 1.339, 0.0], ["Cl", 0.8325, 0.6684, 1.339, 0.0]], "relaxed_in": "r²SCAN+U+rVV10 (U = 1.4 eV on Ti)"}, "bulk_crystal": {"cell": {"a": 3.793, "b": 6.575, "c": 12.294}, "sites": [["Ti", "2a", 0, -0.0985, -0.0014], ["Ti", "2a", 0, 0.5981, 0.5], ["Br", "2a", 0, 0.2663, 0.3709], ["Br", "2a", 0, 0.9332, 0.6269], ["Cl", "2a", 0, 0.2345, 0.89], ["Cl", "2a", 0, 0.5715, 0.1092]], "relaxed_in": "r²SCAN+U+rVV10 (U = 1.4 eV on Ti)", "starting_structure": "a calculated one from the Open Quantum Materials Database"}}, "values": {"exfoliation_energy_meV_per_Å2": 11.6, "exfoliation_energy_meV_per_atom": 48, "exfoliation_energy_from_a_better_stacking_meV_per_Å2": 12.1, "layer_band_gap_eV": 2.14, "layer_gap_is_direct": null, "layer_least_direct_gap_eV": 2.22, "layer_least_direct_gap_at": "Γ", "layer_band_gap_hse06_eV": 2.66, "layer_ionisation_energy_eV": 5.27, "layer_electron_affinity_eV": 3.14, "layer_magnetic_order": "antiferromagnetic", "layer_thickness_between_outermost_nuclei_Å": 3.18, "layer_strain_when_freed_percent": {"least": -0.3, "greatest": 0.2}, "layer_spacing_in_the_crystal_Å": 6.15, "shortest_contact_between_layers_Å": 3.78}, "ground_state": {"method": "r²SCAN+U+rVV10", "program": "dft", "energy_above_hull_meV_per_atom": 6, "magnetic_order": "antiferromagnetic"}, "notes_on_the_results": {"notes": ["By an estimate from runs of rigid layers, the crystal would gain 0.4 meV/Å² by sliding its layers to another stacking.", "The layer's gap comes out indirect, with its valence top at k = (0.5, −0.5) and its conduction bottom at Γ, but by under 0.1 eV, too little for the method to settle.", "In HSE06, by the DFT code, at the same positions and without spin–orbit coupling, the layer's gap is 2.66 eV. The crystal's gap in HSE06 is 2.64 eV.", "The cell given is the layer's magnetic one, with 2 times the area of its chemical cell.", "Its electrons with a Hubbard U keep the orbitals that they fill in the crystal.", "The remaining notes are on the crystal's structure and ground state.", "The crystal's relaxation moved far from the starting structure."]}, "run_times": {"this_property": ["r²SCAN+U+rVV10 single point, 7 runs (spin-polarised): from 8 s to 30 s (both of those: 24 atoms, 3×3×3 k-mesh) on 16 vCPUs, summing to 2.6 min.", "r²SCAN+U+rVV10 relaxation in a fixed cell, 5 runs (12 atoms, 9 k-points, spin-polarised, cell with vacuum): from 15 s to 47 s (both of those: 4 steps) on 16 vCPUs, summing to 2.4 min.", "r²SCAN+U+rVV10 single point with band energies, 2 runs (12 atoms, 9 k-points, spin-polarised, cell with vacuum): 30 s (bands at 55 k-points) and 52 s (bands at 32 k-points) on 16 vCPUs.", "HSE06 single point with band energies (12 atoms, 9 k-points, bands at 2 k-points, spin-polarised, cell with vacuum): 24 s on 32 vCPUs (AMD EPYC).", "HSE06 single point with band energies (24 atoms, 12 k-points, bands at 3 k-points, spin-polarised): 47 s on 16 vCPUs (AMD EPYC).", "Together these used 2.1 vCPU-hours."]}}